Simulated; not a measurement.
{"formula": "Ag2Ga2SeS3", "space_group": "C2", "property": "point defect", "of": {"defect": "Ag vacancy"}, "method": {"name": "HSE06 supercell at one k-point, with the atoms held where r²SCAN left them after a search in PBEsol, and corrected for its size", "program": "VASP 6.6.1, with our DFT code for the band gap and the permittivities, and pydefect 0.10.1 for the correction", "known_error": "This sort of defect wasn't checked systematically, but donors' levels deeper than 0.1 eV were 0.3 eV from measured ones on average, and anion vacancies' 0.5 eV."}, "notes": ["Charges from +1 to −1 were calculated, in a supercell of 48 atoms whose images lie 10.6 Å apart. There, at one mean-value k-point, away from Γ, VASP relaxed six defect structures with PBEsol, and then, with r²SCAN, the best at each charge that the defect held. A relaxation stops, often at its first step in the second functional, once it is predicted to gain under 4 meV more in the first or 8 meV in the second, and that gain is counted. One that runs out of steps may have up to 50 meV left. The size correction (after Kumagai and Oba) uses a static permittivity of 9.4 to 9.6 by axis.", "A shallow level's depth isn't the hybrid's own, since the model takes its mass and permittivity from the study in r²SCAN.", "The remaining notes are on the crystal's structure and ground state.", "r²SCAN puts Cu's and Ag's filled d levels too high, so such a compound's gap is typically 0.6 to 1.1 eV too narrow, and can close."], "caution": "Some of these results are doubtful; see the notes after them.", "values": {"host_band_gap_eV": 2.03, "stable_charges": [0, -1], "transition_levels": [{"charges": "0/-1", "above_valence_band_eV": 0.08, "below_conduction_band_eV": 1.95, "kind": "shallow acceptor"}]}, "structure": {"cell": {"a": 11.988, "b": 5.763, "c": 5.877, "beta": 118.54}, "sites": [["Ag", "4c", 0.135, 0, 0.871], ["Ga", "4c", 0.126, 0.4825, 0.3803], ["Se", "2a", 0, 0.7101, 0], ["S", "2b", 0, 0.2732, 0.5], ["S", "4c", 0.249, 0.2322, 0.2919]], "relaxed_in": "r²SCAN", "starting_structure": "a calculated one from the Materials Project"}, "ground_state": {"method": "r²SCAN", "program": "our DFT code", "energy_above_hull_meV_per_atom": 3, "magnetic_order": "none"}, "notes_on_the_results": {"notes": ["VASP then ran HSE06 on two of the defect's structures and on the perfect cell, with the atoms held. Those are the states that were stable in r²SCAN or might become so, and the hybrid hasn't tested any other charge. The valence-band top is the perfect cell's highest level, moved by r²SCAN's step from its k-point to the true top, and the gap of 2.0 eV is HSE06's by our DFT code.", "As the Fermi level rises through the gap, the defect's charge goes from 0 to −1. (0/−1) is shallow: no deeper state of its hole was found, and a hydrogen-like model with a calculated band mass of 0.55 free-electron masses binds it by roughly 0.083 eV. No positive state was found to be stable in the gap.", "Counting from the valence-band top, the study from r²SCAN's energies, in the same gap, has (0/−1) shallow, about 0.083 eV from the valence-band top by a hydrogen-like model.", "At a charge of −1, its 3 nearest S (at first 2.55 Å away) move about 0.1 Å inwards, and its nearest Se (at first 2.68 Å away) moves about 0.2 Å inwards.", "In HSE06 some of the charge is in a band at a charge of 0, so that state is left out.", "These further numbers aren't settled. A state at a charge of 0 isn't counted, since some of the charge is in a band. If it is counted, then by HSE06's own states, at 0 and −1, (0/−1) lies 0.11 eV above the valence-band top. The energy of so spread a hole depends on the cell. At its one k-point, the perfect crystal's highest filled level lies 0.19 eV below the valence-band top, and the hole gains up to 0.12 eV by exchange with itself."]}, "run_times": {"this_property": ["Our DFT code, r²SCAN single point (8 atoms, 60 k-points): 12 s on 4 vCPUs (AMD EPYC).", "Our DFT code, HSE06 single point with band energies (8 atoms, 100 k-points, bands at 3 k-points): 99 s on 16 vCPUs (AMD EPYC).", "Our DFT code, r²SCAN single point with band energies (8 atoms, 5×5×5 k-mesh, bands at 4 k-points): 16 s on 4 vCPUs (AMD EPYC).", "Our DFT code, r²SCAN DFPT Γ-point phonons, permittivity and Born charges with their ground state (8 atoms, 128 k-points, 726-point k-mesh for the density and further k-points of its own for the field's response): 2.3 min on 16 vCPUs (AMD EPYC).", "pydefect, finite-size charge corrections, 7 runs: 2 to 3 s each on 4 vCPUs (AMD EPYC), summing to 20 s.", "Its runs, timed or not, include those on the perfect crystal, and the semilocal search for the defect's structures."]}}